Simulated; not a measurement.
{"formula": "Li5Fe3Sn2O10", "space_group": "P-1", "property": "orbital make-up of the electronic states", "method": {"name": "r²SCAN+U (U = 2.5 eV on Fe), with Löwdin's projections of the states", "program": "our DFT code", "known_error": "In our tests on eleven compounds of Cr to Ni, VASP's U, which acts on other orbitals than our DFT code's, gave the d states 1 to 9 points more of the valence edge, in one made the lowest empty state another band's, and moved the d states' centre up by up to 0.4 eV and the anion's p down by up to 0.6 in the five where those were compared, while another choice of orbitals often changes a share by 10 to 60% of itself."}, "notes": ["Our DFT code projects the states on free atoms' orbitals, made orthogonal by Löwdin's method, and our own script averages over energy, so counts and shares are approximate.", "A shell's centre is the mean energy of the middle 80% of its filled states, over all its element's atoms, and its marks are the means around their 10% and 90% points. Its count includes its share of the bonds, so a formally empty shell has one too.", "What a shell has below the lowest energy that is counted, as in the 2s bands of N, O and F, is left out, so its count can be short.", "Energies are from the valence-band top, and states are counted down to −12 eV, or −17 for Sn 5s. A shell may have gaps between its marks, so its centre is a mean and needn't be a level. Weight in a distant band can pull a mark far out, and the centre too.", "The U lowers the filled states of the shell that it acts on and raises the empty ones, so these figures depend on its size.", "The shares of the highest filled and the lowest empty state are means over any states that are degenerate with them. Those within 0.3 eV can differ, since a flatter band nearby can outweigh that state.", "The rest of the states lies in shells that aren't named, such as most elements' outer s, or in no orbital, as between the atoms. Most metals' empty p shells aren't projected on, so their neighbours' counts and shares take in part of that weight.", "These states are calculated without spin–orbit coupling, which would split Sn 5p.", "The remaining notes are on the crystal's structure and ground state.", "In our tests on oxides, the gap in r²SCAN with a U missed measured ones by 0.5 eV on average, and was about as often too wide as too narrow.", "r²SCAN+U can choose the wrong magnetic order, or give one to a crystal that really has none."], "caution": "The crystal's structure or ground state is in some doubt; see the notes after the results.", "values": {"filled_shells": {"Fe 3d": {"electrons_per_atom": 6.0, "centre_eV": -4.55, "lower_mark_eV": -7.9, "upper_mark_eV": -0.7}, "Sn 5s": {"electrons_per_atom": 0.6, "centre_eV": -7.87, "lower_mark_eV": -8.6, "upper_mark_eV": -6.0}, "Sn 5p": {"electrons_per_atom": 0.9, "centre_eV": -5.52, "lower_mark_eV": -6.6, "upper_mark_eV": -3.7}, "O 2p": {"electrons_per_atom": 5.2, "centre_eV": -3.91, "lower_mark_eV": -6.5, "upper_mark_eV": -2.1}}, "shares_within_0.3_eV_of_the_valence_band_top_percent": {"Fe 3d": 88, "O 2p": 11, "the rest": 1}, "shares_within_0.3_eV_of_the_conduction_band_bottom_percent": {"Fe 3d": 90, "O 2p": 7, "Sn 5s": 1, "the rest": 1}, "shares_of_the_highest_filled_state_percent": {"Fe 3d": 87, "O 2p": 11, "Sn 5s": 1, "the rest": 1}, "shares_of_the_lowest_empty_state_percent": {"Fe 3d": 91, "O 2p": 8, "the rest": 1}}, "structure": {"cell": {"a": 5.147, "b": 5.294, "c": 7.991, "alpha": 71.97, "beta": 71.96, "gamma": 80.43}, "sites": [["Li", "1a", 0, 0, 0], ["Li", "2i", 0.4927, 0.9104, 0.7053], ["Li", "2i", 0.4959, 0.7386, 0.0859], ["Fe", "1h", 0.5, 0.5, 0.5], ["Fe", "2i", 0.0083, 0.809, 0.3912], ["Sn", "2i", 0.0069, 0.3979, 0.1982], ["O", "2i", 0.228, 0.6443, 0.9616], ["O", "2i", 0.2362, 0.0548, 0.1623], ["O", "2i", 0.239, 0.4359, 0.3612], ["O", "2i", 0.254, 0.8251, 0.5642], ["O", "2i", 0.2619, 0.2828, 0.7358]], "relaxed_in": "r²SCAN+U (U = 2.5 eV on Fe)", "starting_structure": "a calculated one from the Materials Project"}, "ground_state": {"method": "r²SCAN+U", "program": "our DFT code", "energy_above_hull_meV_per_atom": 25, "magnetic_order": "antiferromagnetic"}, "notes_on_the_results": {"notes": ["The remaining notes are on the crystal's structure and ground state.", "The lowest calculated mixture of competing phases rests on the fitted energy of Fe, with which that metal's compounds are usually off by 0.1 eV for each of its atoms, and seldom by over 0.3. Alloys and other metal-rich compounds of Fe are left out in r²SCAN+U, and one of them might lower the mixture.", "The electrons with a U may settle in several states, and this is the lowest that a search found in this cell."]}, "run_times": {"this_property": ["Our DFT code, r²SCAN+U single point with density of states (40 atoms, 60 k-points, 576-point k-mesh for the density of states, spin-polarised): 3.4 min on 16 vCPUs (Intel Xeon)."]}}